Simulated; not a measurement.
{"formula": "CeRu2Ge2", "space_group": "I4/mmm", "property": "band gap", "method": {"name": "HSE06, without phonons or spin–orbit coupling", "program": "dft", "known_error": "In our tests HSE06 closed several narrow gaps, of up to 0.3 eV, and an optical one of 0.75 eV. A zero can also be false where the real crystal has a lower symmetry."}, "notes": ["The remaining notes are on the crystal's structure and ground state.", "r²SCAN leaves the 4f electron of trivalent Ce at the Fermi level, which can make an insulator a metal. A partly filled 4f shell has several states in r²SCAN, and a calculation can end in one that is up to 0.1 eV per atom above the lowest.", "r²SCAN can give a metal moments that are too large, or that the real one lacks, and can choose the wrong order."], "caution": "Some of these results are doubtful; see the notes after them.", "values": {"band_gap_eV": 0.0}, "measured": ["Measured: band gap 0 eV (a metal, no gap)."], "structure": {"cell": {"a": 4.283, "c": 9.952}, "sites": [["Ce", "2a", 0, 0, 0], ["Ru", "4d", 0, 0.5, 0.25], ["Ge", "4e", 0, 0, 0.3662]], "relaxed_in": "r²SCAN", "starting_structure": "a calculated one from the Materials Project"}, "ground_state": {"method": "r²SCAN", "program": "dft", "energy_above_hull_meV_per_atom": 0, "band_gap_eV": 0.0, "magnetic_order": "ferromagnetic"}, "notes_on_the_results": {"notes": ["Neither spin has a gap at the Fermi level in HSE06.", "HSE06's state is the lower of two that were found with the d or f orbitals filled differently, by 3 meV per atom."]}, "run_times": {"this_property": ["HSE06 single point with band energies, 2 runs (5 atoms, 243 k-points, bands at 10 k-points, spin-polarised): 4.3 to 5.2 min each on 16 vCPUs (AMD EPYC).", "PBEsol+U single point, 2 runs (5 atoms, 32 k-points, spin-polarised): 5 s each on 4 vCPUs (AMD EPYC).", "PBEsol+U search for the lowest filling of the orbitals (5 atoms, 32 k-points, spin-polarised, light settings): 6 s on 4 vCPUs (AMD EPYC).", "Together these used 2.5 vCPU-hours."]}}